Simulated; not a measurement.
{"formula": "FrFeBr4", "space_group": "P2_1/c", "property": "relaxed structure and formation energy", "method": {"name": "r²SCAN+U+rVV10 (U = 2.5 eV on Fe)", "program": "dft", "known_error": "On oxides and halides with a U in our tests, it missed measured formation enthalpies by 0.03 eV per atom and volumes by 2% on average."}, "notes": ["DFT took every step of the relaxation. No distortion of lower symmetry was looked for, except any that an order of spins or orbitals brings, so the crystal may be unstable against one.", "The values with spin–orbit coupling rest on a further run, with no atom moved and the spins started along c. All the others leave it out.", "The hull is built from a list of measured and predicted phases of these elements, in the same method. Most of those were relaxed by a learned potential and then loosely by DFT, which in a few left the potential's cell as it was.", "The energies of the metals with a U, and of O₂, F₂ and Cl₂, each have a shift that is fitted to measured formation enthalpies.", "A label such as Br1 counts that element's sites, in the structure's order.", "The formation energy is relative to bcc Fr (a calculated form, as the solid has never been made), Fe's fitted energy and solid Br₂.", "Nearly all the compounds of Fr from which the hull is built are copies of like elements' compounds, so a missing competing phase is likelier than usual.", "Francium has no stable isotope, so this crystal is radioactive.", "Its gap is called direct or indirect in the zone of the magnetic cell, which is twice as large as the crystal's primitive cell and folds its bands.", "In our tests on five chlorides and bromides, the gap in r²SCAN with a U was up to 1.5 eV too narrow.", "r²SCAN+U+rVV10 can choose the wrong magnetic order, or give one to a crystal that really has none."], "structure": {"cell": {"a": 6.641, "b": 17.277, "c": 7.722, "beta": 105.06}, "sites": [["Fr", "4e", 0.1896, 0.1351, 0.2853], ["Fe", "4e", 0.1906, 0.6266, 0.7974], ["Br", "4e", 0.1737, 0.1489, 0.7867], ["Br", "4e", 0.2811, 0.5557, 0.5701], ["Br", "4e", 0.2694, 0.5532, 0.0647], ["Br", "4e", 0.3593, 0.7469, 0.8535]], "relaxed_in": "r²SCAN+U+rVV10 (U = 2.5 eV on Fe)", "before_relaxation": {"source": "a guess, made by putting other elements into another crystal's structure, with its cell estimated from like compounds, by learned potentials and a fit to DFT's volumes", "space_group": "P2_1/c", "cell": {"a": 7.159, "b": 18.023, "c": 8.162, "beta": 108.01}, "sites": [["Fr", "4e", 0.1833, 0.1277, 0.3005], ["Fe", "4e", 0.1918, 0.6312, 0.7991], ["Br", "4e", 0.1491, 0.1598, 0.7906], ["Br", "4e", 0.2637, 0.5594, 0.5843], ["Br", "4e", 0.267, 0.5603, 0.0576], ["Br", "4e", 0.3767, 0.7414, 0.8546]]}}, "values": {"formation_energy_eV_per_atom": -1.171, "energy_above_hull_meV_per_atom": 0, "band_gap_eV": 2.25, "gap_is_direct": false, "least_direct_gap_eV": 2.26, "density_g_per_cm3": 4.65, "volume_Å3_per_atom": 35.65, "magnetic_order": "antiferromagnetic", "kind_of_order_is_decided_in_this_method": true, "net_moment_μB_per_formula_unit": 0.0, "formation_energy_with_spin_orbit_eV_per_atom": -1.168, "band_gap_with_spin_orbit_eV": 2.19, "dimensions_of_bonding": 3, "is_polar": false, "nearest_neighbours_Å": {"Fe–Br": 2.34, "Fr–Br": 3.73}, "neighbours": {"Fr": "11 Br at 3.73 to 4.07 Å", "Fe": "4 Br at 2.34 to 2.37 Å [FeBr₄ tetrahedron]", "Br1": "1 Fe at 2.37 Å and 3 Fr (1 at 3.73, 1 at 3.83 and 1 at 3.91 Å)", "Br2": "1 Fe at 2.34 Å and 2 Fr at 3.81 and 3.84 Å", "Br3": "1 Fe at 2.36 Å and 3 Fr (1 at 3.75, 1 at 3.80 and 1 at 3.86 Å)", "Br4": "1 Fe at 2.35 Å and 3 Fr (1 at 3.99, 1 at 4.02 and 1 at 4.07 Å)"}, "lowest_mixture_of_other_formulas": [{"formula": "Fr3Fe2Br9", "space_group": "P6_3/mmc", "share_of_atoms": 0.778, "formation_energy_eV_per_atom": -1.317, "structure_is_by_analogy": true}, {"formula": "FeBr3", "space_group": "R-3", "share_of_atoms": 0.222, "formation_energy_eV_per_atom": -0.658, "structure_is_from": "the Materials Project"}], "energy_above_that_mixture_meV_per_atom": 0}, "notes_on_the_results": {"notes": ["Another structure of this formula, one built by analogy with a form of CsFeBr₄, in space group Pnma, lies 9 meV per atom above the crystal.", "Occupations of the d shells' natural orbitals, out of 1 for each spin, with U = 2.5 eV on Fe: Fe, majority 1.00 × 5 and minority 0.28, 0.27, 0.26, 0.12 × 2."]}, "run_times": {"relaxation_and_ground_state": ["r²SCAN+U+rVV10 single point, 23 runs (spin-polarised): from 23 s (24 atoms, 8 k-points, light settings) to 2.8 min (48 atoms, 12 k-points, light settings) on 16 vCPUs, summing to 29 min.", "r²SCAN+U+rVV10 single point (24 atoms, 8 k-points, light settings): 2.9 min on 4 vCPUs (Intel Xeon).", "r²SCAN+U+rVV10 relaxation, 4 runs (24 atoms, spin-polarised): from 96 s (12 k-points, 2 steps) to 9.8 min (12 k-points, 13 steps) on 16 vCPUs (Intel Xeon), summing to 20 min.", "r²SCAN+U+rVV10 relaxation, 2 runs (48 atoms, 40 k-points, spin-polarised, 3 steps): 11 to 16 min each on 32 vCPUs (Intel Xeon).", "r²SCAN+U+rVV10 single point with band energies, 3 runs (48 atoms, 40 k-points, spin-polarised): from 7.1 min (bands at 17 k-points) to 9.8 min (bands at 27 k-points) on 32 vCPUs (Intel Xeon), summing to 26 min.", "r²SCAN+U+rVV10 single point with band energies, 2 runs (48 atoms, spin-polarised): 11 min (4 k-points, bands at 14 k-points) and 21 min (40 k-points, bands at 48 k-points) on 16 vCPUs (Intel Xeon).", "r²SCAN+U+rVV10+SOC single point with band energies (48 atoms, 4 k-points, bands at 14 k-points): 38 min on 32 vCPUs (Intel Xeon).", "Together these used 70 vCPU-hours."]}}